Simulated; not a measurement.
{"formula": "Rb2Ba2IrO6", "space_group": "C2/m", "property": "magnetocrystalline anisotropy and orbital moments", "method": {"name": "r²SCAN with spin–orbit coupling, in the projected form, by second variation", "program": "dft", "known_error": "Our tests hardly cover such a crystal, and so don't give its error. r²SCAN has no unique form for spins that can tilt. On 60 random magnets with small cells, in the DFT code but with older PAW data and coarser k-meshes, the spin–orbit part in its multicollinear form, which we trust less, differed from the projected form's by a median of 21%, and had the other sign for 6. In the projected form, second variation came within 10% of self-consistent runs for 56 of the 58 of those that had both."}, "notes": ["These values belong to the calculated collinear order, which may well not be the real one, and another order would have others.", "In the calculated order, spins are opposed in half of the Ir–Ir pairs at 6.27 Å and in all at 6.47 Å. The real crystal's pattern can be another.", "With so heavy an element, second variation can be a third off a self-consistent result.", "With 4d and 5d ions we have set three insulators against measurements, whose sizes are uncertain by a factor of two or three. For SrRu₂O₆ and NaOsO₃ r²SCAN gave the measured easy axis, but a smaller size, by up to about five times, or fifteen with canting left out. For (NH₄)₂ReF₆, with rubidium standing in for its ammonium, it gave about twice the size that a powder's susceptibility suggests, and the other sign.", "The anisotropy is for 0 K, and includes the dipolar energy. We haven't tested the orbital moments against measurements.", "An element's sites are numbered as they come in the structure.", "The remaining notes are on the crystal's structure and ground state.", "With spin–orbit coupling a gap in r²SCAN is usually too narrow, so it needn't be nearer the real one than the gap without.", "The magnetic orders were compared without spin–orbit coupling, which is strong on Ir, and can change which is lowest.", "r²SCAN can choose the wrong magnetic order, or give one to a crystal that really has none."], "caution": "The crystal's structure or ground state is in some doubt; see the notes after the results.", "values": {"anisotropy_constant_MJ_per_m3": 1.92, "anisotropy_energy_meV_per_magnetic_atom": 2.7, "easy_axis": "[0.24 −0.01 1]", "hard_axis": "[1 1 0.05]", "direction_is_clear_of_the_known_error": null, "orbital_moments_μB": {"spins along [0.24 −0.01 1]": {"Ir": -0.035, "O1": 0.011, "O2": 0.015}, "spins along [1 −0.36 0.02]": {"Ir": -0.027, "O1": 0.009, "O2": 0.015}}}, "structure": {"cell": {"a": 6.472, "b": 10.736, "c": 6.751, "beta": 104.88}, "sites": [["Rb", "4g", 0, 0.1589, 0], ["Ba", "4h", 0, 0.3386, 0.5], ["Ir", "2c", 0, 0, 0.5], ["O", "4i", 0.1954, 0, 0.3202], ["O", "8j", 0.1744, 0.1309, 0.6658]], "relaxed_in": "r²SCAN", "starting_structure": "a calculated one from the Alexandria database"}, "ground_state": {"method": "r²SCAN", "program": "dft", "energy_above_hull_meV_per_atom": 56, "magnetic_order": "antiferromagnetic"}, "notes_on_the_results": {"notes": ["These values may be far off, even in sign, since it is an insulator whose Ir has a d orbital of the minority spin that is 51% full.", "Spin–orbit coupling is added to the collinear state by second variation. In r²SCAN the spin moments within atomic spheres are Ir ±1.20, O1 ±0.17, O2 ±0.18 μB. Without spin–orbit coupling, and on a rough k-mesh, the gap is about 1.1 eV.", "The easiest direction comes out as [0.24 −0.01 1]. Spins along [1 −0.36 0.02] cost 2.71 meV per magnetic atom more, and along [1 1 0.05], the hardest, 3.41. The barrier between the first two is K = 1.92 MJ/m³. The order has less symmetry than the crystal, and this is for the domain whose spins are reversed by the shortest step along [1 −1 0] and kept by that along [110].", "In meV per magnetic atom, the energy along [1 −0.36 0.02] less that along [0.24 −0.01 1] is made of +2.71 from spin–orbit coupling in second variation and +0.00 from the dipolar fields between the atoms (without a sample's shape). Half the change in each element's spin–orbit energy is Rb −0.24, Ba +1.40, Ir +1.51, O +0.03. That splits what two elements cause together equally between them, and would add up to the first part if second order were exact.", "Orbital moments are means over a site's atoms, projected on orthogonalised (Löwdin) atomic orbitals, in second variation, and positive where parallel to the atom's spin.", "The dipolar part is summed over the spin density of the run without spin–orbit coupling. It leaves out each atom's field on itself, taking an atom to be all the points that lie nearest to it.", "In its projected form, r²SCAN sees the spin density only along the direction that is being tested, so a tilt of the spins away from that direction has no exchange field.", "The finest k-mesh has 192 points, with a smearing of 0.05 eV. The directions are compared by their free energies at that smearing. The PAW data and the cutoff, of 627 eV, are the defaults of the DFT code.", "The remaining notes are on the crystal's structure and ground state.", "Without a U, the gap in r²SCAN of a compound with moments on an open d shell can be several times too narrow."]}, "run_times": {"this_property": ["r²SCAN single point (22 atoms, 24 k-points, spin-polarised): 67 s on 4 vCPUs (Intel Xeon).", "NumPy and SciPy, dipolar sum over the spin density: 34 s on 4 vCPUs (Intel Xeon).", "r²SCAN single point with force-theorem magnetic anisotropy, continued from the converged state, 2 runs (22 atoms, 24 k-points, spin-polarised): 4.3 min and 15 min (192-point k-mesh for the non-self-consistent bands) on 4 vCPUs (Intel Xeon).", "Together these used 84 vCPU-minutes."]}}